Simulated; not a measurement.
{"material": "Sm on AlAs(110)", "family": "semiconductors under one contact", "design": {"semiconductor": "AlAs", "face": "(110)", "contact": "Sm"}, "name": "Sm on AlAs(110)", "semiconductor": "AlAs", "semiconductor_face": "(110)", "contact": "Sm", "contact_structure": "double hcp", "contact_space_group": "P6_3/mmc", "spin": "none, so any magnetic order is left out", "terminating_element": null, "segregated_element": null, "method": "Periodic cells of alternating semiconductor and contact, each with two interfaces and its own orientation of the contact, which takes the strain. The learned potential PET-MAD chose each cell's endings and arrangement. Our DFT code then relaxed all but the semiconductor's middle in r²SCAN (PAW, 480 eV). A barrier joins r²SCAN's Fermi level to the bulk's HSE06 band edges through the electrostatic potential in that middle, with spin–orbit coupling in the valence edge. It and the interface energy are means of the cell's two interfaces. The interface energy is against the bulk semiconductor and the strained contact, whose strain energy is the learned potential's, at the chemical potentials given, which are in the middle of any range that is left free, and against the pure element for any added atoms. That with no reservoir has each cell at the potentials that favour it least, of those that the two crystals allow. A relaxation has settled once its forces are under 0.12 eV/Å and the next step promises under 0.03 eV, or once they are under 0.35 eV/Å and two steps have gained under 0.03 eV.", "check_against_measurements": {"summary": "The calculated electron barriers were compared with 84 published values, for cleanly laid metals and a few silicides on 16 semiconductors, and their difference between two semiconductors under one contact was 0.42 eV off (root mean square), or 0.38 eV without two partly finished cases. Diamond, SiC, GaN and ZnO were then set aside, as their barriers had been 0.6 to 1.2 eV off in separate checks of changing the contact, and on the other eleven it was 0.30 eV off, against 0.58 eV for predicting none, with barriers that were 0.16 eV too low on average, and nearly 0.4 eV on ZnS, ZnTe and CdTe. The difference between two contacts on one III–V crystal was worse than predicting none, and so was that between two nitrides or other such compounds on Si or Ge. On Ge, counting a later comparison, six of the seven contacts that were calculated under 0.35 eV measure 0.49 to 0.60. The ordered alloys, InAs, GaSb, AlSb, AlP, BP, BAs, BeTe, CdSe, the polar faces of CdS, compound contacts on any of these but Si and Ge, hole barriers, interface energies and the effect of changing the face are unchecked.", "properties": {"electron barrier": {"bar": "missed, with an error in a change of 0.42 eV, against a bar of 0.40 and 1.50 for predicting no change, once two partly finished cases are counted", "least_change_taken_as_resolved": "0.45 eV"}}, "failed": {"a barrier's change between two contacts on one III–V crystal": "an error in a change of 0.22 eV, against a bar of 0.40 and 0.17 for predicting no change", "a barrier's change between two nitrides or other such compounds on Si or Ge": "an error in a change of 0.36 eV, against a bar of 0.40 and 0.26 for predicting no change"}}, "known_limit": "Where our DFT code holds a lanthanide's 4f shell in the core, it uses pslibrary's PAW files with an added f projector. That projector was set by agreement with VASP, so a repeat in VASP isn't wholly independent.", "notes": ["arsenic's chemical potential is against its layers as r²SCAN relaxed them, which lie much further apart than in grey arsenic", "the 4f electrons of Sm are held in the core, as for a trivalent atom", "every interface is clean and at 0 K; the search lets the outer 3 to 4 Å of each crystal mix, which for a reactive metal can take up most or all of the contact, as that may be only 11 Å thick", "the search is short and can miss the lowest arrangement, and the barriers have no image lowering or band bending", "the k-mesh is shifted to leave out the zone's centre, so states at a band's very edge aren't sampled; a negative barrier means that the Fermi level lies in the band, and its size is rough", "VASP supplied the band edges' small steps from the k-mesh to the true extrema, and the spin–orbit shift", "the learned potential was given Y in place of Sm"], "caution": "Some of these results are doubtful; see the notes after them.", "electron_barrier_eV": 0.52, "hole_barrier_eV": 1.47, "hse06_band_gap_eV": 1.99, "interface_energy_J_per_m2": -1.67, "interface_energy_with_no_reservoir_J_per_m2": -1.41, "values_are": "means over the cells", "cells_without_a_result": 0, "barrier_standard_error_eV": 0.14, "barrier_standard_error_is": "from the 0.14 eV by which such a contact's cells usually scatter", "chemical_potentials_against_the_elements_eV": {"Al": -0.63, "As": -0.63, "Sm": 0.0}, "cells": [{"contact_face": "(0001)", "contact_strains_percent": [4.0, -5.2], "area_angstrom2": 113.9, "formula": "Al69As75Sm51", "electron_barrier_eV": 0.52, "hole_barrier_eV": 1.47, "interface_energy_J_per_m2": -1.67, "rough_electron_barriers_at_the_semiconductors_upper_and_lower_faces_from_the_field_in_its_middle_eV": [0.62, 0.43], "k_mesh": [4, 2, 1], "largest_force_eV_per_angstrom": 0.071, "relaxation_settled": true, "thickest_mixed_layer_angstrom": 5.0, "contact_atoms": 51, "contact_atoms_over_3.6_angstrom_from_the_semiconductors": 10, "structure_from_the_learned_potential": {"lattice_angstrom": [[-8.028, 5.676, 0.0], [-4.014, -11.353, 0.0], [0.814, 3.1, 42.411]], "species": ["Sm", "Sm", "Sm", "Sm", "Sm", "Sm", "Sm", "Sm", "Sm", "Sm", "As", "As", "As", "As", "Al", "Sm", "Sm", "Sm", "Sm", "Sm", "Sm", "Sm", "As", "As", "Al", "Sm", "Sm", "As", "As", "Al", "As", "Sm", "Al", "Sm", "Al", "As", "Al", "As", "Al", "Al", "As", "As", "As", "Al", "As", "Al", "Al", "Al", "Al", "Al", "As", "As", "Al", "Al", "As", "As", "As", "Al", "As", "Al", "As", "Al", "As", "Al", "As", "Al", "As", "Al", "As", "Al", "As", "Al", "As", "Al", "As", "Al", "As", "Al", "As", "Al", "As", "Al", "As", "Al", "As", "Al", "As", "Al", "As", "Al", "As", "Al", "As", "Al", "As", "Al", "As", "Al", "As", "Al", "As", "Al", "As", "Al", "As", "Al", "As", "Al", "As", "Al", "As", "Al", "As", "Al", "As", "Al", "As", "Al", "As", "Al", "As", "Al", "As", "Al", "As", "Al", "As", "As", "As", "As", "As", "As", "Al", "Al", "Al", "Al", "Al", "Al", "Al", "Al", "As", "Al", "As", "As", "As", "Al", "As", "As", "As", "Al", "Al", "As", "As", "Al", "Al", "Al", "Sm", "Sm", "As", "Al", "As", "Sm", "Sm", "Sm", "Sm", "Sm", "Sm", "As", "Sm", "Sm", "Al", "Al", "As", "As", "As", "Sm", "Sm", "Sm", "Sm", "Sm", "Sm", "Sm", "Sm", "Sm", "Sm", "Sm", "Sm", "Sm", "Sm", "Sm", "Sm", "Sm", "Sm", "Sm", "Sm"], "cartesian_positions_angstrom": [[-3.856, -2.032, -19.002], [-8.826, 2.377, -18.29], [-2.909, -5.83, -18.79], [-5.86, -7.973, -18.25], [-0.576, 0.138, -18.43], [-7.202, -0.798, -18.475], [-6.295, -4.512, -18.407], [-9.756, -3.472, -18.169], [-3.986, 0.898, -17.471], [-9.289, -6.942, -17.776], [-6.494, 1.918, -16.767], [-4.622, -6.128, -16.58], [-2.314, -1.132, -16.428], [-10.797, -5.11, -16.02], [-7.364, -2.799, -16.132], [-3.693, -3.564, -15.964], [-8.03, 3.728, -15.133], [-5.268, -9.692, -15.134], [-10.386, -1.429, -15.088], [-6.96, -0.079, -14.658], [-4.69, 2.631, -14.51], [-6.547, -5.65, -14.561], [-9.55, 1.269, -14.227], [-5.419, -2.903, -13.892], [-8.152, -2.82, -13.516], [-3.317, -0.811, -13.517], [-10.11, -5.061, -13.143], [-4.61, -7.612, -13.24], [-0.594, -0.612, -12.602], [-6.61, -9.041, -12.328], [-8.172, -6.941, -12.369], [-3.699, -4.799, -12.407], [-5.426, 0.816, -12.275], [-8.068, 2.304, -11.938], [-10.402, -1.96, -11.886], [-7.581, -1.004, -11.887], [-5.408, -2.154, -11.475], [-10.084, -4.098, -10.281], [-7.96, -5.587, -10.3], [-0.125, 0.154, -10.204], [-5.759, -4.37, -10.161], [-2.151, 1.495, -10.026], [-1.994, -4.162, -10.015], [-4.03, -0.122, -10.101], [-6.072, 1.436, -9.913], [-3.634, -6.043, -9.883], [-8.071, -0.002, -9.718], [-5.932, -2.968, -8.073], [-10.037, -2.942, -8.045], [-6.13, -8.492, -8.002], [-8.024, 4.344, -8.16], [-8.034, -6.945, -8.152], [-1.993, -2.784, -7.995], [-5.99, 2.952, -7.99], [-4.028, -1.435, -8.032], [-8.005, -1.589, -7.937], [-4.016, -7.247, -7.885], [-4.014, 0.0, -6.021], [-6.021, -4.257, -6.021], [-8.028, -5.676, -6.021], [-6.021, 1.419, -6.021], [0.0, 0.0, -6.021], [-2.007, -4.257, -6.021], [-4.014, -5.676, -6.021], [-6.021, -9.934, -6.021], [-8.028, 0.0, -6.021], [-10.034, -4.257, -6.021], [-6.021, -8.514, -4.014], [-4.014, -1.419, -4.014], [-6.021, -2.838, -4.014], [-8.028, -7.095, -4.014], [-10.034, -2.838, -4.014], [-8.028, 4.257, -4.014], [-2.007, -2.838, -4.014], [-4.014, -7.095, -4.014], [-6.021, 2.838, -4.014], [-8.028, -1.419, -4.014], [-4.014, -5.676, -2.007], [-2.007, 1.419, -2.007], [-4.014, 0.0, -2.007], [-6.021, -4.257, -2.007], [-8.028, 0.0, -2.007], [-10.034, -4.257, -2.007], [0.0, 0.0, -2.007], [-2.007, -4.257, -2.007], [-8.028, -5.676, -2.007], [-6.021, 1.419, -2.007], [-2.007, -2.838, 0.0], [-4.014, -7.095, 0.0], [-6.021, -8.514, 0.0], [-4.014, -1.419, 0.0], [-6.021, 2.838, 0.0], [-8.028, -1.419, 0.0], [-10.034, -2.838, 0.0], [-8.028, 4.257, 0.0], [-6.021, -2.838, 0.0], [-8.028, -7.095, 0.0], [0.0, 0.0, 2.007], [-2.007, -4.257, 2.007], [-4.014, -5.676, 2.007], [-2.007, 1.419, 2.007], [-8.028, -5.676, 2.007], [-6.021, 1.419, 2.007], [-8.028, 0.0, 2.007], [-10.034, -4.257, 2.007], [-4.014, 0.0, 2.007], [-6.021, -4.257, 2.007], [-10.034, -2.838, 4.014], [-8.028, 4.257, 4.014], [-2.007, -2.838, 4.014], [-4.014, -7.095, 4.014], [-6.021, -2.838, 4.014], [-8.028, -7.095, 4.014], [-6.021, 2.838, 4.014], [-8.028, -1.419, 4.014], [-6.021, -8.514, 4.014], [-4.014, -1.419, 4.014], [-8.028, 0.0, 6.021], [-10.034, -4.257, 6.021], [0.0, 0.0, 6.021], [-2.007, -4.257, 6.021], [-4.014, 0.0, 6.021], [-6.021, -4.257, 6.021], [-8.028, -5.676, 6.021], [-6.021, 1.419, 6.021], [-4.014, -5.676, 6.021], [-2.007, 1.419, 6.021], [-4.048, -1.487, 7.993], [-8.054, -7.081, 8.047], [-7.994, -1.426, 8.03], [-8.056, 4.248, 8.041], [-3.983, -7.056, 8.084], [-10.029, -2.8, 7.98], [-6.014, -8.432, 7.942], [-6.036, 2.86, 8.008], [-6.033, -2.926, 8.076], [-2.013, -2.877, 8.063], [-4.086, 0.053, 9.859], [-0.039, 0.197, 9.865], [-8.011, -5.744, 10.112], [-9.983, -4.218, 9.971], [-7.974, -0.017, 10.019], [-2.091, 1.55, 9.927], [-5.97, -4.404, 10.059], [-6.067, 1.532, 10.097], [-4.002, -5.92, 10.333], [-1.994, -4.252, 10.181], [-4.203, -1.407, 11.916], [-7.824, -1.592, 12.002], [-6.143, 3.085, 12.087], [-10.126, -2.951, 12.08], [-8.029, -7.002, 12.325], [-7.976, 4.865, 12.114], [-1.943, -2.454, 12.077], [-5.997, -3.329, 12.253], [-4.45, -7.54, 12.546], [-2.357, 0.695, 12.482], [-9.354, 0.514, 12.936], [-4.226, -5.133, 13.173], [-9.402, -5.231, 13.498], [-6.788, 1.91, 14.204], [-5.724, -0.558, 14.199], [-6.568, -5.386, 14.771], [-4.074, -9.56, 14.909], [-8.554, -2.616, 14.646], [-8.299, 4.152, 14.891], [-3.51, -2.906, 14.759], [-2.815, 0.027, 15.229], [-3.331, -6.352, 15.566], [-4.09, 2.763, 14.898], [-9.464, -5.845, 16.001], [-9.075, 1.257, 15.883], [-6.119, -2.826, 16.162], [-5.793, -7.667, 16.436], [-10.245, -2.909, 16.905], [-2.535, 1.062, 17.888], [-4.666, -4.506, 18.092], [-6.603, 2.322, 17.526], [-7.988, -3.74, 18.236], [-7.099, 5.757, 18.473], [-5.483, -1.019, 18.248], [-1.826, -2.518, 18.047], [-7.811, -6.985, 18.324], [-9.157, -0.431, 18.372], [-4.145, -7.858, 18.827], [-9.619, -2.611, 21.333], [-6.288, -3.532, 21.237], [-2.958, -5.094, 21.216], [-9.312, -6.024, 21.779], [-6.102, -7.037, 21.556], [-7.977, 3.305, 20.912], [-4.634, 2.004, 20.567], [-4.765, -10.238, 21.096], [-7.207, -0.03, 21.231], [-3.46, -1.313, 20.843]]}, "structure_relaxed_in_r2scan": {"lattice_angstrom": [[-8.028, 5.676, 0.0], [-4.014, -11.353, 0.0], [0.656, 2.719, 42.92]], "species": ["Sm", "Sm", "Sm", "Sm", "Sm", "Sm", "Sm", "Sm", "Sm", "Sm", "As", "As", "As", "As", "Al", "Sm", "Sm", "Sm", "Sm", "Sm", "Sm", "Sm", "As", "As", "Al", "Sm", "Sm", "As", "As", "Al", "As", "Sm", "Al", "Sm", "Al", "As", "Al", "As", "Al", "Al", "As", "As", "As", "Al", "As", "Al", "Al", "Al", "Al", "Al", "As", "As", "Al", "Al", "As", "As", "As", "Al", "As", "Al", "As", "Al", "As", "Al", "As", "Al", "As", "Al", "As", "Al", "As", "Al", "As", "Al", "As", "Al", "As", "Al", "As", "Al", "As", "Al", "As", "Al", "As", "Al", "As", "Al", "As", "Al", "As", "Al", "As", "Al", "As", "Al", "As", "Al", "As", "Al", "As", "Al", "As", "Al", "As", "Al", "As", "Al", "As", "Al", "As", "Al", "As", "Al", "As", "Al", "As", "Al", "As", "Al", "As", "Al", "As", "Al", "As", "Al", "As", "As", "As", "As", "As", "As", "Al", "Al", "Al", "Al", "Al", "Al", "Al", "Al", "As", "Al", "As", "As", "As", "Al", "As", "As", "As", "Al", "Al", "As", "As", "Al", "Al", "Al", "Sm", "Sm", "As", "Al", "As", "Sm", "Sm", "Sm", "Sm", "Sm", "Sm", "As", "Sm", "Sm", "Al", "Al", "As", "As", "As", "Sm", "Sm", "Sm", "Sm", "Sm", "Sm", "Sm", "Sm", "Sm", "Sm", "Sm", "Sm", "Sm", "Sm", "Sm", "Sm", "Sm", "Sm", "Sm", "Sm"], "cartesian_positions_angstrom": [[-3.972, -2.133, -19.325], [-8.829, 2.568, -18.523], [-2.888, -5.632, -19.048], [-5.82, -8.033, -18.348], [-0.468, 0.212, -18.56], [-7.203, -0.756, -18.721], [-6.251, -4.593, -18.657], [-9.71, -3.322, -18.39], [-4.032, 0.746, -17.554], [-9.161, -6.838, -17.857], [-6.508, 1.966, -16.936], [-4.51, -6.18, -16.69], [-2.188, -1.113, -16.509], [-10.685, -4.946, -16.034], [-7.322, -2.854, -16.264], [-3.673, -3.533, -16.092], [-7.952, 3.743, -15.175], [-5.296, -9.689, -15.157], [-10.366, -1.563, -15.085], [-6.96, -0.085, -14.762], [-4.69, 2.578, -14.564], [-6.597, -5.742, -14.697], [-9.56, 1.322, -14.217], [-5.486, -2.955, -14.015], [-8.023, -2.89, -13.575], [-3.35, -0.862, -13.544], [-10.114, -5.025, -13.108], [-4.6, -7.63, -13.229], [-0.624, -0.571, -12.573], [-6.614, -9.0, -12.322], [-8.247, -7.025, -12.285], [-3.735, -4.799, -12.457], [-5.452, 0.813, -12.267], [-8.07, 2.356, -11.901], [-10.439, -1.966, -11.796], [-7.632, -1.011, -11.928], [-5.444, -2.178, -11.555], [-10.088, -4.09, -10.228], [-7.973, -5.604, -10.291], [-0.129, 0.186, -10.196], [-5.806, -4.351, -10.137], [-2.152, 1.513, -10.025], [-2.009, -4.219, -9.966], [-4.018, -0.124, -10.148], [-6.061, 1.386, -9.867], [-3.712, -6.008, -9.846], [-8.062, -0.024, -9.728], [-5.934, -2.948, -8.078], [-10.047, -2.921, -8.034], [-6.14, -8.492, -8.013], [-8.029, 4.353, -8.153], [-8.047, -6.947, -8.13], [-1.991, -2.785, -8.009], [-6.002, 2.95, -8.005], [-4.019, -1.423, -8.034], [-8.009, -1.584, -7.921], [-4.037, -7.247, -7.858], [-4.014, 0.0, -6.021], [-6.021, -4.257, -6.021], [-8.028, -5.676, -6.021], [-6.021, 1.419, -6.021], [0.0, 0.0, -6.021], [-2.007, -4.257, -6.021], [-4.014, -5.676, -6.021], [-6.021, -9.934, -6.021], [-8.028, 0.0, -6.021], [-10.034, -4.257, -6.021], [-6.021, -8.514, -4.014], [-4.014, -1.419, -4.014], [-6.021, -2.838, -4.014], [-8.028, -7.095, -4.014], [-10.034, -2.838, -4.014], [-8.028, 4.257, -4.014], [-2.007, -2.838, -4.014], [-4.014, -7.095, -4.014], [-6.021, 2.838, -4.014], [-8.028, -1.419, -4.014], [-4.014, -5.676, -2.007], [-2.007, 1.419, -2.007], [-4.014, 0.0, -2.007], [-6.021, -4.257, -2.007], [-8.028, 0.0, -2.007], [-10.034, -4.257, -2.007], [0.0, 0.0, -2.007], [-2.007, -4.257, -2.007], [-8.028, -5.676, -2.007], [-6.021, 1.419, -2.007], [-2.007, -2.838, 0.0], [-4.014, -7.095, 0.0], [-6.021, -8.514, 0.0], [-4.014, -1.419, 0.0], [-6.021, 2.838, 0.0], [-8.028, -1.419, 0.0], [-10.034, -2.838, 0.0], [-8.028, 4.257, 0.0], [-6.021, -2.838, 0.0], [-8.028, -7.095, 0.0], [0.0, 0.0, 2.007], [-2.007, -4.257, 2.007], [-4.014, -5.676, 2.007], [-2.007, 1.419, 2.007], [-8.028, -5.676, 2.007], [-6.021, 1.419, 2.007], [-8.028, 0.0, 2.007], [-10.034, -4.257, 2.007], [-4.014, 0.0, 2.007], [-6.021, -4.257, 2.007], [-10.034, -2.838, 4.014], [-8.028, 4.257, 4.014], [-2.007, -2.838, 4.014], [-4.014, -7.095, 4.014], [-6.021, -2.838, 4.014], [-8.028, -7.095, 4.014], [-6.021, 2.838, 4.014], [-8.028, -1.419, 4.014], [-6.021, -8.514, 4.014], [-4.014, -1.419, 4.014], [-8.028, 0.0, 6.021], [-10.034, -4.257, 6.021], [0.0, 0.0, 6.021], [-2.007, -4.257, 6.021], [-4.014, 0.0, 6.021], [-6.021, -4.257, 6.021], [-8.028, -5.676, 6.021], [-6.021, 1.419, 6.021], [-4.014, -5.676, 6.021], [-2.007, 1.419, 6.021], [-4.036, -1.464, 7.998], [-8.046, -7.076, 8.04], [-7.973, -1.431, 8.017], [-8.047, 4.252, 8.004], [-3.969, -7.062, 8.063], [-10.005, -2.804, 7.996], [-6.009, -8.423, 7.934], [-6.03, 2.86, 8.023], [-6.011, -2.926, 8.084], [-2.008, -2.863, 8.054], [-4.056, 0.087, 9.874], [-0.036, 0.224, 9.81], [-8.005, -5.751, 10.128], [-9.961, -4.232, 9.966], [-7.945, -0.03, 10.015], [-2.065, 1.594, 9.916], [-5.942, -4.428, 10.05], [-6.053, 1.537, 10.106], [-3.972, -5.947, 10.332], [-1.982, -4.3, 10.094], [-4.125, -1.396, 11.884], [-7.766, -1.609, 11.995], [-6.156, 3.07, 12.113], [-9.95, -3.036, 12.114], [-8.049, -7.007, 12.333], [-8.035, 4.74, 11.921], [-1.932, -2.502, 11.931], [-5.922, -3.27, 12.205], [-4.254, -7.531, 12.606], [-2.3, 0.776, 12.559], [-9.429, 0.465, 12.923], [-4.265, -5.105, 13.203], [-9.406, -5.261, 13.646], [-6.791, 1.899, 14.227], [-5.681, -0.577, 14.227], [-6.545, -5.324, 14.863], [-4.193, -9.392, 15.21], [-8.539, -2.591, 14.798], [-8.151, 4.288, 14.775], [-3.418, -2.855, 14.728], [-2.748, 0.072, 15.393], [-3.268, -6.206, 15.738], [-4.096, 2.876, 14.938], [-9.473, -5.774, 16.182], [-8.897, 1.367, 15.851], [-6.006, -2.804, 16.284], [-5.822, -7.453, 16.741], [-10.223, -2.822, 17.129], [-2.505, 1.282, 18.087], [-4.604, -4.424, 18.374], [-6.576, 2.682, 17.553], [-7.894, -3.28, 18.591], [-7.006, 5.922, 18.798], [-5.476, -0.612, 18.075], [-1.825, -2.114, 17.868], [-7.758, -6.71, 18.804], [-9.186, 0.037, 18.668], [-4.078, -7.799, 19.172], [-9.704, -2.898, 21.744], [-6.521, -4.106, 21.605], [-3.087, -5.296, 21.625], [-9.44, -6.349, 22.22], [-6.226, -7.494, 21.969], [-8.187, 2.915, 21.023], [-4.75, 1.852, 20.732], [-4.972, -10.548, 21.254], [-7.129, -0.49, 21.386], [-3.731, -1.77, 20.822]]}}], "notes_on_the_results": {"notes": ["in cell 1 the two interfaces together are rich in the semiconductor's anions, as the search could choose among a face's endings and add atoms; a real contact with fewer to draw on could have another barrier", "in its cell the two crystals have mixed, so the interface isn't abrupt: the barrier there is that of the mixed layer found, and not of the contact's own crystal and face, and the interface energy includes the heat of that reaction, as far as this thin cell and short search let it go", "the search could add or remove atoms at the chemical potentials given, as if from a reservoir, and the interface energy includes what that gained; had the two crystals been their only source, with pure elements left over, the same cells would give −1.41 J/m², or less if those elements reacted in turn", "in cell 1 the thin contact has sheared, changed its structure or lost its order, as most atoms in its middle have left its crystal's sites, and the interface energy includes what that gained"]}, "run_times": ["structure search with the learned potential PET-MAD, 3 runs (154 to 195 atoms): 762 to 1,835 s each on 16 vCPUs (AMD EPYC, Intel Xeon).", "r²SCAN relaxation in our DFT code (195 atoms): 408 s on 60 vCPUs (Intel Xeon).", "r²SCAN single point in our DFT code (195 atoms): 647 s on 60 vCPUs (Intel Xeon)."]}